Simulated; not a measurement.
{"formula": "YRhCu4", "space_group": "F-43m", "property": "Bader charges", "method": {"name": "r²SCAN, with Bader's analysis of the density", "program": "our DFT code", "known_error": "In our tests on over 100 crystals, our DFT code's and VASP's mean charges of an element differed by 0.01 e in the median, and by about 0.3 e at most, in perchlorates, where our DFT code's match a calculation with all the electrons."}, "notes": ["A Bader charge is not an oxidation state: in a salt it's usually smaller, and in an alloy it also counts how the atoms share the space.", "Our own script averages the atoms' charges, and gives any maximum of the density on a bond between two like atoms of a non-metal or metalloid to those atoms.", "Electrons between the atoms, as in an electride, count as an atom's unless the density has a maximum there."], "values": {"mean_charges_e": {"Y": 1.69, "Rh": -0.78, "Cu": -0.23}, "mean_basin_volumes_Å3": {"Y": 13.4, "Rh": 19.8, "Cu": 12.9}}, "structure": {"cell": {"a": 6.973}, "sites": [["Y", "4a", 0, 0, 0], ["Rh", "4c", 0.25, 0.25, 0.25], ["Cu", "16e", 0.6239, 0.6239, 0.6239]], "relaxed_in": "r²SCAN", "starting_structure": "a calculated one from the Alexandria database"}, "ground_state": {"method": "r²SCAN", "program": "our DFT code", "energy_above_hull_meV_per_atom": 57, "magnetic_order": "none"}, "notes_on_the_results": {"notes": ["The remaining notes are on the crystal's structure and ground state.", "The crystal lies 57 meV per atom above another structure of this formula, one built by analogy with a form of LaNi₄Rh, in space group Cmmm."]}, "run_times": {"this_property": ["Our DFT code, r²SCAN single point with Bader charges (6 atoms, 1,024 k-points): 17 s on 4 vCPUs (Intel Xeon)."]}}